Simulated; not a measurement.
{"formula": "RbCeON", "space_group": "R3m", "property": "band gap", "method": {"name": "HSE06, without phonons or spin–orbit coupling, but for the values that name the coupling", "program": "dft", "known_error": "In our three tests on gaps that end in an empty f level, HSE06 without spin–orbit coupling lay 0 to 1.1 eV above the measured optical gap."}, "notes": ["The change that spin–orbit coupling makes to the gap is from HSE06 made self-consistent with it.", "Coordinates of k are in the reciprocal axes of the conventional cell."], "values": {"band_gap_eV": 3.17, "gap_type": "indirect", "valence_top_at": "zone-boundary point k = (0, 0.5, 1)", "conduction_bottom_at": "Γ", "least_direct_gap_eV": 3.21, "least_direct_gap_at": "zone-boundary point k = (0, 0.5, 1)", "band_gap_with_spin_orbit_eV": 3.06, "gap_type_with_spin_orbit": "direct", "conduction_bottom_with_spin_orbit_at": "near k = (0.05, 0.47, 1)", "least_direct_gap_with_spin_orbit_eV": 3.06}, "structure": {"cell": {"a": 3.604, "c": 20.038}, "sites": [["Rb", "3a", 0, 0, 0], ["Ce", "3a", 0, 0, 0.1701], ["O", "3a", 0, 0, 0.7773], ["N", "3a", 0, 0, 0.5547]], "relaxed_in": "r²SCAN", "starting_structure": "a calculated one from the Alexandria database"}, "ground_state": {"method": "r²SCAN", "program": "dft", "energy_above_hull_meV_per_atom": 14, "band_gap_eV": 1.78, "magnetic_order": "none"}, "run_times": {"this_property": ["HSE06 single point with band energies (4 atoms, 196 k-points, bands at 3 k-points): 35 s on 16 vCPUs (Intel Xeon).", "r²SCAN+SOC single point with band energies (4 atoms, 100 k-points, with a search for the band edges over many further k-points): 22 s on 4 vCPUs (Intel Xeon).", "HSE06+SOC single point with band energies (4 atoms, 196 k-points, bands at 3 k-points): 4.0 min on 16 vCPUs (Intel Xeon).", "Together these used 75 vCPU-minutes."]}}